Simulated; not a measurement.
{"formula": "PdZn2Al", "space_group": "P6_3/mmc", "property": "optical response and colour of a metal", "method": {"name": "r²SCAN", "program": "dft", "known_error": "In our tests on 21 metals, its reflectance near 633 nm missed the measured one by 4 percentage points in the median, but by 19 to 28 in copper, TiN and AuAl₂, and in an earlier test by 38 in VN."}, "notes": ["The spectrum is that of independent particles, without local fields or spin–orbit coupling. The free electrons' damping isn't calculated, but taken as 0.1 eV. The transitions between bands are smeared by 0.1 eV, and their lifetimes, which would smooth peaks and dips, are left out.", "A reflectance is a flat surface's at normal incidence, and the colour is that of its mirror reflection in daylight. They and ε are means over polarisations. The film is free-standing and has that mean ε, and the sunlight is AM1.5G. The sphere is far smaller than the wavelength, and a value for a range is a mean over photon energy. The dip is the lowest clear local minimum from 390 to 750 nm, and its place is only rough.", "The lowest plasmon is taken as the first energy at which ε₁ rises through zero with an ε₂ under 2, or under 5 if that zero is sharp. The strongest peak of energy loss can lie far higher. Over 8 eV ε₁ often grazes zero, so the plasmon can be many eV wide, and another zero could have counted. Its energy hasn't been tested against measurement."], "values": {"unscreened_plasma_energy_of_free_electrons_eV": 6.9, "least_unscreened_plasma_energy_over_polarisations_eV": 5.63, "polarisation_of_plasmon_and_onset": "across c", "lowest_plasmon_eV": 14.98, "interband_onset_eV": null, "reflectance_percent": {"450 nm": 57, "550 nm": 46, "633 nm": 53, "650 nm": 54}, "permittivity_at_633_nm": {"ε1": -0.2, "ε2": 14}, "dip_in_reflectance": {"wavelength_nm": 550, "reflectance_percent": 46}, "interband_ε2": {"0.5 eV": 16, "0.75 eV": 18, "1 eV": 9.2, "1.25 eV": 8.8, "1.5 eV": 13, "2 eV": 14, "3 eV": 18, "5 eV": 5.2}, "plasmonic_quality_−ε1/ε2_at_633_nm": 0.01, "colour_CIELAB": {"L*": 75, "a*": 6, "b*": -8, "C*": 10}, "sunlight_absorbed_by_an_opaque_piece_percent": 37, "daylight_through_a_10_nm_film_percent": 28, "width_of_hyperbolic_range_eV": 0.0, "absorption_of_a_small_sphere_in_water_um2_per_um3": {"400 to 700 nm": 14, "700 to 1350 nm": 6.4}, "mean_interband_ε2_from_800_to_2500_nm": 13}, "structure": {"cell": {"a": 4.233, "c": 7.873}, "sites": [["Pd", "2c", "1/3", "2/3", 0.25], ["Zn", "4f", "1/3", "2/3", 0.5789], ["Al", "2b", 0, 0, 0.25]], "relaxed_in": "r²SCAN", "starting_structure": "a calculated one from the Alexandria database"}, "ground_state": {"method": "r²SCAN", "program": "dft", "energy_above_hull_meV_per_atom": 67, "magnetic_order": "none"}, "notes_on_the_results": {"notes": ["The free electrons' plasma energy is 6.90 eV (7.5 across c and 5.6 along c). The plasmon is given for light polarised across c, where the crystal conducts best. That polarisation's ε₁ first rises through zero at 2.19 eV, but with an ε₂ of 12 that is too damped to count as a plasmon. The lowest zero that is sharp, or has little loss, is the plasmon at 14.98 eV.", "Up to 8 eV, the mean ε₂ of the transitions between bands has local peaks of 19 at 0.6 eV and 23 at 2.7 eV. For light polarised across c, the ε₂ of the transitions between bands is already over 1 at 0.3 eV, the lowest energy that is looked at, so no onset is given. A clear window, in which it stays under 1 just above the plasmon, is looked for only where the plasmon lies under 5 eV.", "At 633 nm, by axis, ε is −4.7 + 12i across c and 8.8 + 19i along c. Depending on the polarisation, it reflects 55% across c and 48% along c, a contrast of 7 points.", "Between 0.5 and 5 eV, a small sphere of it in water absorbs with its most prominent peak at 2.13 eV, where its cross-section for each volume is 15 μm² per μm³ and ε is −1.5 + 12i for the polarisation that absorbs most. By 5 eV that cross-section has risen further, to 103. The sphere's plasmon needs ε₁ near −3.5 and a small ε₂.", "From 1.21 eV to 2.19 eV, ε₁ is negative for one polarisation and positive for another. But to count as hyperbolic it has to be larger in size than ε₂ in both, and no such range is 0.05 eV wide. Within that stretch it comes nearest at 1.40 eV, where ε is −14 + 14i across c and 10 + 10i along c."]}, "run_times": {"this_property": ["r²SCAN single point with independent-particle optics (8 atoms, 600 k-points, 94 bands, k·p interpolation between the k-points): 52 s on 4 vCPUs (AMD EPYC)."]}}